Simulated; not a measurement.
{"material": "amorphous Ti₄₀Al₃₅C₂₅", "nominal_atomic_percent": {"Al": 35, "C": 25, "Ti": 40}, "how_its_cells_were_made": "The learned potential PET-MAD-S 1.6 cooled 6 melts of about 100 atoms (starting temperature 3000 to 3300 K) at 82 to 280 K/ps, with its pressure corrected to DFT's, to 45% of their starting temperature, and then to 300 K in a few ps. VASP, in r²SCAN at one k-point, without spin, then relaxed each glass's atoms and volume at 0 K. So fast a quench leaves more disorder than a real glass has, and the composition may really crystallise or unmix.", "cell": "Number 2 of 6. One cell's values scatter about the glass's.", "atoms_in_the_cell": {"Al": 36, "C": 26, "Ti": 41}, "structure": {"method": "A learned potential's quench, relaxed in r²SCAN by VASP.", "cubic_cell_side_angstrom": 11.284, "positions_angstrom": {"Al": [[6.22, 6.04, 6.06], [8.94, 7.71, 1.53], [5.01, 4.92, 2.43], [7.29, 2.9, 5.95], [5.1, 1.09, 8.98], [2.72, 9.91, 0.74], [3.55, 5.42, 9.03], [0.12, 3.11, 4.25], [9.81, 1.84, 6.36], [10.65, 2.06, 9.03], [6.18, 2.9, 0.53], [9.71, 8.91, 9.56], [9.71, 0.61, 2.52], [4.33, 7.36, 3.86], [7.06, 6.88, 3.33], [7.76, 9.01, 7.55], [6.44, 0.7, 4.43], [7.59, 4.35, 10.05], [10.23, 4.18, 10.79], [5.72, 6.88, 8.67], [9.23, 4.11, 7.83], [11.14, 6.87, 8.75], [9.63, 6.59, 10.73], [8.26, 9.55, 3.14], [0.67, 8.28, 11.13], [8.82, 10.21, 0.66], [7.58, 10.85, 9.68], [7.81, 2.68, 2.84], [4.77, 2.35, 3.23], [5.29, 10.42, 10.96], [9.36, 4.96, 3.75], [3.73, 3.92, 11.28], [8.72, 10.54, 5.46], [8.37, 7.17, 5.65], [0.61, 4.35, 8.7], [10.52, 5.66, 6.24]], "C": [[4.2, 7.8, 0.35], [10.78, 1.43, 0.95], [0.61, 4.31, 0.87], [2.1, 3.82, 4.44], [1.6, 10.69, 3.68], [2.98, 6.7, 5.26], [10.05, 9.61, 4.23], [5.16, 8.24, 10.64], [4.41, 1.02, 4.87], [4.73, 10.58, 1.5], [5.73, 4.12, 5.87], [3.36, 4.19, 7.36], [6.2, 2.14, 7.65], [0.99, 7.53, 2.97], [5.86, 9.56, 6.77], [1.98, 0.47, 0.03], [0.36, 7.2, 5.58], [3.22, 9.4, 8.13], [7.01, 6.98, 1.24], [3.02, 1.67, 2.56], [3.29, 1.13, 7.79], [0.28, 10.36, 6.82], [2.53, 8.24, 7.7], [4.03, 9.25, 4.8], [0.5, 1.84, 5.74], [9.3, 0.7, 9.77]], "Ti": [[3.21, 7.95, 9.79], [4.21, 7.99, 6.54], [8.89, 1.83, 0.12], [3.84, 4.85, 5.33], [1.09, 2.56, 11.09], [11.2, 6.1, 1.71], [3.97, 10.77, 6.51], [9.77, 11.03, 7.97], [10.34, 7.58, 3.96], [1.5, 5.63, 10.79], [8.01, 5.12, 1.33], [10.53, 3.23, 1.91], [5.51, 6.03, 11.23], [2.67, 7.2, 1.55], [3.75, 10.82, 3.37], [1.15, 0.84, 7.4], [5.32, 9.51, 8.69], [6.76, 0.22, 7.01], [6.58, 0.31, 1.81], [10.5, 8.55, 6.57], [2.83, 11.1, 9.48], [1.79, 6.55, 7.02], [0.98, 9.39, 8.46], [2.29, 3.65, 2.41], [5.7, 4.16, 7.99], [11.19, 11.21, 10.81], [8.34, 6.53, 8.36], [1.23, 0.81, 2.03], [3.78, 1.23, 0.74], [0.27, 9.49, 2.46], [1.52, 3.59, 6.4], [4.49, 2.32, 6.43], [1.3, 5.83, 4.29], [2.9, 2.82, 8.85], [7.27, 8.24, 10.66], [1.92, 8.57, 4.65], [7.96, 2.0, 8.65], [6.13, 9.26, 4.79], [2.36, 1.62, 4.54], [5.57, 8.57, 1.7], [0.02, 11.13, 4.93]]}}, "density": {"method": "The volume that VASP's r²SCAN gave after the learned potential's quench.", "known_error": "Against 31 measured amorphous metals it was 3% high on average, and its root-mean-square error in a change was 9%.", "g_per_cm3": 3.75}, "resistivity": {"method": "Calculated by the Kubo–Greenwood formula, in r²SCAN without spin, by our plane-wave PAW DFT code, at 500 eV on a shifted 3×3×3 mesh. The formula's delta function is broadened to a half-width of 0.1 eV at 1/e of its height. The conductivity is averaged over the axes. The structure is VASP's relaxed one, with no thermal motion, so the temperature enters only by the Fermi function. Spin–orbit coupling, localisation beyond the cell, and a real sample's impurities, voids and surfaces are left out.", "known_error": "It narrowly missed our bar on 93 measured amorphous metals with under 40% of Mn, Fe and Co. It was about 10% low on average, and the root-mean-square error of the logarithm was 26% (32% among films), against 53% for one constant. By a split made afterwards, the 71 that are based on transition metals give 21% against 28%, with 83% of clearly different pairs in the right order, where our bar is 85%. All ten that measure over 300 µΩ cm came out at 0.4 to 0.7 of that. Only one of the 93 held nitrogen, and none was a boride or phosphide of an early transition metal.", "cautions": ["Some of these results are doubtful; see the notes after them."], "at_300_k_microohm_cm": 217.0, "at_other_broadenings_microohm_cm": {"0.05 eV": 246.0, "0.2 eV": 213.0, "0.4 eV": 206.0}, "notes_on_the_results": {"cautions": ["In this cell, the program found no broadening at which the conductivity is level at 300 K.", "The ten checked alloys that were calculated at over 200 µΩ cm came out at 0.5 to 1.4 of their measured values, and mostly too low."]}}, "density_of_states": {"method": "Our sums over the same levels, in r²SCAN without spin, by our plane-wave PAW DFT code, each broadened by exp(−x²/s²) with s = 0.15 eV, and counting both spins.", "known_error": "It wasn't checked against measurements. A measured Sommerfeld coefficient is larger than the bare one, by the electrons' coupling to vibrations and spins.", "at_the_fermi_level_per_ev_and_atom": 0.52}, "run_times": ["r²SCAN ground state and Kubo–Greenwood sums in our DFT code (103 atoms): 117 s on 16 vCPUs (AMD EPYC)."]}